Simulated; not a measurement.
{"formula": "K4SiS4", "space_group": "P4_2/nmc", "property": "refractive index and optical absorption", "method": {"name": "r²SCAN+rVV10 by independent particles, moved to HSE06's gap, without excitons, local fields, phonons or spin–orbit coupling", "program": "dft", "known_error": "In our tests on 54 crystals with direct gaps over 1.2 eV, it missed the refractive index measured below the gap by 3% on average, while Abbe numbers were about a quarter too high, and absorption near the edge was often only half the measured."}, "notes": ["The remaining notes are on the crystal's structure and ground state.", "The gap in r²SCAN+rVV10 is typically 20 to 30% too narrow, by our tests."], "caution": "The crystal's structure or ground state is in some doubt; see the notes after the results.", "structure": {"origin_choice": 2, "cell": {"a": 8.673, "c": 6.641}, "sites": [["K", "8g", 0.25, 0.0257, 0.5966], ["Si", "2a", 0.75, 0.25, 0.75], ["S", "8g", 0.25, 0.5449, 0.0705]], "relaxed_in": "r²SCAN+rVV10", "starting_structure": "a calculated one from the Alexandria database"}, "values": {"refractive_index_at_long_wavelengths": 1.86, "electronic_permittivity": 3.46, "refractive_index_at_589_nm": 1.91, "birefringence_at_long_wavelengths": 0.006, "birefringence_at_589_nm": 0.007, "abbe_number": 24, "onset_of_direct_absorption_at_1_per_μm_eV": 4.5, "onset_above_band_gap_eV": 0.45, "onset_of_direct_absorption_at_10_per_μm_eV": 4.99, "direct_absorption_at_589_nm_per_μm": 0, "efficiency_of_an_ideal_solar_cell_0.5_μm_thick_by_direct_absorption_percent": 0.0}, "ground_state": {"method": "r²SCAN+rVV10", "program": "dft", "energy_above_hull_meV_per_atom": 20, "magnetic_order": "none"}, "notes_on_the_results": {"notes": ["Every transition is moved up by 0.67 eV, which makes the least direct gap 4.05 eV, as in HSE06. That is also its band gap.", "The transition across r²SCAN+rVV10's least direct gap, at Γ, is forbidden or nearly so: its Kane energy 2|p|²/m is under 0.01 eV. The first transition at that point whose mean Kane energy is 1 eV or more lies 0.67 eV higher.", "Direct absorption that is under 1 per μm, but can still matter in a thick piece, begins at the least direct gap of 4.05 eV.", "Some polarisation reaches 1 per μm at 4.46 eV, and at 4.70 eV all of them do, a spread of 0.24 eV. By axis, it is first reached at 4.46 eV across c and 4.70 eV along c.", "Up to 11 eV, the mean ε₂, smoothed by 0.1 eV, has peaks of 5.7 at 6.9 eV and 5.3 at 7.8 eV.", "The onsets share the error of HSE06's gap. In our tests on crystals other than halides to which it gave 4 to 6 eV, HSE06 missed 14 measured band gaps by 0.4 eV on average, nearly always too narrow, and 28 edges of absorption by as much, either way.", "The remaining notes are on the crystal's structure and ground state.", "The crystal lies 20 meV per atom above another structure of this formula, one built by analogy with a form of K₄GeS₄, in space group P-43n."]}, "run_times": {"this_property": ["HSE06 single point with band energies (18 atoms, 3×3×3 k-mesh, bands at 5 k-points): 19 s on 16 vCPUs (AMD EPYC).", "r²SCAN+rVV10 single point with independent-particle optics (18 atoms, 54 k-points, 153 bands, k·p interpolation between the k-points): 1.9 min on 4 vCPUs (Intel Xeon).", "r²SCAN+rVV10 single point with independent-particle optics (18 atoms, 54 k-points, 1 k-point for the optics, 38 empty bands): 23 s on 4 vCPUs (AMD EPYC).", "Together these used 14 vCPU-minutes."]}}